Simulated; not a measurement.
{"formula": "YAgIn", "space_group": "P6_3/mmc", "property": "orbital make-up of the electronic states", "method": {"name": "r²SCAN, with Löwdin's projections of the states", "program": "our DFT code", "known_error": "In our tests on 61 crystals, our DFT code and VASP agreed within 0.05 eV on a centre and 1 point on a share nine times in ten, but another choice of orbitals often changes a share by 10 to 60% of itself, and typically moves a centre by 0.1 eV, or by 0.3 for an early metal's d and 0.7 for a metal's p."}, "notes": ["Our DFT code projects the states on free atoms' orbitals, made orthogonal by Löwdin's method, and our own script averages over energy, so counts and shares are approximate.", "A shell's centre is the mean energy of the middle 80% of its filled states, over all its element's atoms, and its marks are the means around their 10% and 90% points. Its count includes its share of the bonds, so a formally empty shell has one too.", "Energies are from the Fermi level, and states are counted down to −12 eV, or −17 for Y 4d, In 5s and In 5p. A shell may have gaps between its marks, so its centre is a mean and needn't be a level. Weight in a distant band can pull a mark far out, and the centre too.", "Densities of states are of both spins, and are converged to about 5%, except beside narrow peaks and in dips. Those at the Fermi level are averaged over about 0.1 eV, so beside a steep edge they take in its tail.", "The rest of the states lies in shells that aren't named, such as most elements' outer s, or in no orbital, as between the atoms. Most metals' empty p shells aren't projected on, so their neighbours' counts and shares take in part of that weight.", "The d shell of Y is wide enough to take in part of the neighbours' states, so its weight in the filled states and at the Fermi level can be too high.", "These states are calculated without spin–orbit coupling, which would split In 5p."], "values": {"filled_shells": {"Y 4d": {"electrons_per_atom": 2.0, "centre_eV": -2.12, "lower_mark_eV": -6.0, "upper_mark_eV": -0.3}, "Ag 4d": {"electrons_per_atom": 9.7, "centre_eV": -5.17, "lower_mark_eV": -5.7, "upper_mark_eV": -4.5}, "In 5s": {"electrons_per_atom": 1.2, "centre_eV": -5.94, "lower_mark_eV": -7.4, "upper_mark_eV": -2.5}, "In 5p": {"electrons_per_atom": 2.6, "centre_eV": -2.1, "lower_mark_eV": -5.3, "upper_mark_eV": -0.5}}, "states_at_the_fermi_level_per_eV_per_atom": 0.56, "mean_states_per_eV_per_atom_in_ranges_from_the_fermi_level": {"−1.5 to 0 eV": 0.59, "−0.3 to 0 eV": 0.47, "0 to 0.3 eV": 0.78, "0 to 1.5 eV": 0.51}, "shares_at_the_fermi_level_percent": {"Y 4d": 56, "In 5p": 30, "Ag 4d": 5, "In 5s": 1, "the rest": 7}, "states_at_the_fermi_level_per_eV_per_atom_of_its_element": {"Y 4d": 0.94, "Ag 4d": 0.091, "In 5s": 0.017, "In 5p": 0.5}}, "structure": {"cell": {"a": 4.796, "c": 7.074}, "sites": [["Y", "2a", 0, 0, 0], ["Ag", "2c", "1/3", "2/3", 0.25], ["In", "2d", "1/3", "2/3", 0.75]], "relaxed_in": "r²SCAN", "starting_structure": "a calculated one from the Alexandria database"}, "ground_state": {"method": "r²SCAN", "program": "our DFT code", "energy_above_hull_meV_per_atom": 24, "magnetic_order": "none"}, "notes_on_the_results": {"notes": ["Within 1.5 eV of the Fermi level the density of states, per eV and atom and averaged over about 0.1 eV, is highest (0.94) at +0.30 eV. It stays above half of that from −0.13 to +0.53 eV. Within 1.5 eV of the Fermi level it is lowest (0.28) at the upper end of that range.", "The remaining notes are on the crystal's structure and ground state.", "The crystal lies 24 meV per atom above another structure of this formula, one built by analogy with a form of YAuIn, in space group P-62m."]}, "run_times": {"this_property": ["Our DFT code, r²SCAN single point with density of states (6 atoms, 405 k-points, 2,560-point k-mesh for the density of states): 60 s on 4 vCPUs (Intel Xeon)."]}}